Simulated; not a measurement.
{"formula": "CaCuO2", "space_group": "C2/m", "property": "magnetic ground state among collinear orders", "method": {"name": "r²SCAN", "program": "dft", "known_error": "On insulators without a U in our tests, it told rightly whether a magnet has a net moment or is an antiferromagnet in 124 of 135, missed measured ordered moments by 0.4 μB on average, and gave an order to 9 of 22 that really have none. Its competing phases and elements may have used any of our builds. Put on one zero, their energies agreed within 0.13 meV per atom in nine of ten, but about one magnetic run in fifty ended in another state."}, "notes": ["The moments are spins alone, and a site's is that within a sphere whose radius is about 0.4 of its atom's shortest bond."], "caution": "Some of these results are doubtful; see the notes after them.", "values": {"magnetic_order": "antiferromagnetic", "kind_of_order_is_decided_in_this_method": true, "net_moment_μB_per_formula_unit": 0.0, "site_moments_μB": {"Cu": [0.64, -0.64], "O": [0.17, -0.17]}, "list_of_orders": [{"order": "the ground state's order (spins opposed in none of the Cu–Cu pairs at 2.99 Å, none at 3.51 Å and all at 5.35 Å)", "energy_meV_per_magnetic_atom": -5.2}, {"order": "spins opposed in none of the Cu–Cu pairs at 2.99 Å, half at 3.51 Å and all at 5.35 Å", "energy_meV_per_magnetic_atom": -4.8}, {"order": "spins opposed in none of the Cu–Cu pairs at 2.99 Å, all at 3.51 Å and all at 5.35 Å", "energy_meV_per_magnetic_atom": -4.3}, {"order": "spins opposed in none of the Cu–Cu pairs at 2.99 Å, all at 3.51 Å and none at 5.35 Å", "energy_meV_per_magnetic_atom": -4.0}, {"order": "parallel spins", "energy_meV_per_magnetic_atom": 0}, {"order": "spins opposed in all of the Cu–Cu pairs at 2.99 Å, half at 3.51 Å and half at 5.35 Å", "energy_meV_per_magnetic_atom": 7.2}]}, "structure": {"cell": {"a": 6.349, "b": 2.988, "c": 6.008, "beta": 121.2}, "sites": [["Ca", "2a", 0, 0, 0], ["Cu", "2c", 0, 0, 0.5], ["O", "4i", 0.4381, 0, 0.2553]], "relaxed_in": "r²SCAN", "starting_structure": "a calculated one from the Alexandria database"}, "ground_state": {"method": "r²SCAN", "program": "dft", "energy_above_hull_meV_per_atom": 69}, "notes_on_the_results": {"notes": ["By their coarse meshes of k-points, the list's energies can be several meV off.", "Another structure of this formula, one from the Materials Project in space group P4/mmm, lies 61 meV per atom below the crystal.", "Spins are parallel out to 3.51 Å, and opposed in all of the Cu–Cu pairs at 5.35 Å and in none at 5.49 Å. The spins form alternating (001) layers, 5.1 Å apart.", "This is the lowest state found from 12 collinear starts. The list's distances and energies, per Cu, are from rougher runs with fewer k-points, on the structure relaxed from parallel spins. With the full k-points, and relaxed only where that promised a gain, this state lies 5.2 meV per Cu below parallel spins. Relaxing this order promised next to no gain, so its structure is the one to which the parallel start relaxed. The list leaves out further states, from −2.2 up.", "Without a U, the gap in r²SCAN of a compound with moments on an open d shell can be several times too narrow."]}}